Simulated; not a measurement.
{"formula": "BaLaAuTeS2", "space_group": "Cmcm", "property": "refractive index and optical absorption", "method": {"name": "r²SCAN+rVV10 by independent particles, moved to HSE06's gap, without excitons, local fields, phonons or spin–orbit coupling", "program": "dft", "known_error": "In our tests on 54 crystals with direct gaps over 1.2 eV, it missed the refractive index measured below the gap by 3% on average, while Abbe numbers were about a quarter too high, and absorption near the edge was often only half the measured."}, "notes": ["If p, d or f levels of Au and Te form a band edge, spin–orbit coupling mixes them, which can brighten a weak or forbidden transition, though not one that parity forbids, and can shrink the spread between polarisations. r²SCAN+rVV10 misplaces the f levels of La, so the transitions from or to them are unreliable.", "The onsets share the error of HSE06's gap. In our tests on 150 semiconductors to which it gave 1 to 4 eV, HSE06 missed the measured gap by 0.3 eV on average, and was up to about 1 eV too narrow in ionic ones.", "Coordinates of k are in the reciprocal axes of the conventional cell.", "The remaining notes are on the crystal's structure and ground state.", "The gap in r²SCAN+rVV10 is typically 20 to 30% too narrow, by our tests."], "caution": "Some of these results are doubtful; see the notes after them.", "values": {"refractive_index_at_long_wavelengths": 2.61, "electronic_permittivity": 6.81, "refractive_index_at_589_nm": 2.88, "refractive_index_at_589_nm_by_polarisation": {"along a": 2.96, "along b": 2.83, "along c": 2.86}, "birefringence_at_long_wavelengths": 0.08, "birefringence_at_589_nm": 0.135, "abbe_number": null, "onset_of_direct_absorption_at_1_per_μm_eV": 2.36, "onset_above_band_gap_eV": 0.66, "onset_of_direct_absorption_at_10_per_μm_eV": 2.94, "direct_absorption_at_589_nm_per_μm": 0.64, "efficiency_of_an_ideal_solar_cell_0.5_μm_thick_by_direct_absorption_percent": 15.9}, "structure": {"cell": {"a": 4.263, "b": 14.684, "c": 11.426}, "sites": [["Ba", "4c", 0, 0.2158, 0.25], ["La", "4a", 0, 0, 0], ["Au", "4c", 0, 0.5202, 0.25], ["Te", "4c", 0, 0.8991, 0.25], ["S", "8f", 0, 0.3762, 0.5737]], "relaxed_in": "r²SCAN+rVV10", "starting_structure": "a calculated one from the Open Quantum Materials Database"}, "ground_state": {"method": "r²SCAN+rVV10", "program": "dft", "energy_above_hull_meV_per_atom": 115, "magnetic_order": "none"}, "notes_on_the_results": {"notes": ["Every transition is moved up by 0.39 eV, which makes the least direct gap 1.72 eV, as in HSE06. That is also its band gap, to within 0.02 eV.", "The transition across r²SCAN+rVV10's least direct gap, at a point near k = (0, 0.67, 0), is forbidden or nearly so: its Kane energy 2|p|²/m is under 0.01 eV. The first transition at that point whose mean Kane energy is 1 eV or more lies 1.34 eV higher.", "Direct absorption that is under 1 per μm, but can still matter in a thick piece, begins at the least direct gap of 1.72 eV.", "Some polarisation reaches 1 per μm at 1.85 eV, and at 2.66 eV all of them do, a spread of 0.82 eV. By axis, it is first reached at 1.85 eV along a, 2.54 eV along b and 2.66 eV along c. In between, the strongest absorption falls back to 1.1 per μm, at 2.04 eV.", "Up to 9 eV, the mean ε₂, smoothed by 0.1 eV, has peaks of 11 at 4.1 eV, 8.2 at 5.0 eV, 7.4 at 5.7 eV and 7.1 at 7.4 eV.", "Light of 589 nm lies above the direct gap, so the index there is the real part of a complex one, which we haven't tested and which can change fast with the wavelength. The mean index rises by 0.2627 from 656 to 486 nm, for an Abbe number of 7.2, which doesn't count, since the crystal absorbs at or near those wavelengths.", "Sunlight (AM1.5G) offers 22.4 mA/cm² above the band gap of 1.70 eV, of which a film 500 nm thick on a mirror, with no reflection at its front, absorbs 12.4. With only the radiative loss of a perfect absorber with that gap, a film's efficiency would be 15.9%.", "Spin–orbit coupling, which is left out, narrows the least direct gap by 0.05 eV, and may move the onsets by as much."]}, "run_times": {"this_property": ["HSE06 single point with band energies (12 atoms, 81 k-points, bands at 3 k-points): 24 s on 32 vCPUs (AMD EPYC).", "r²SCAN+rVV10 single point with independent-particle optics (12 atoms, 81 k-points, 165 bands, k·p interpolation between the k-points): 1.9 min on 4 vCPUs (AMD EPYC).", "r²SCAN+rVV10 single point with independent-particle optics (12 atoms, 81 k-points, 1 k-point for the optics, 54 empty bands): 43 s on 4 vCPUs (AMD EPYC).", "Together these used 23 vCPU-minutes."]}}